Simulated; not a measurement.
{"subject": "A step of wet etching: the Si–N bond of SiF₃–N(SiH₃)₂, attacked in water by F⁻, with 1 further water molecule", "context": "The cluster is a free molecule that stands for one site of silicon nitride, with no lattice to hold it. The etchant is met in ammonium fluoride and buffered HF. Clusters and etchants are crossed systematically, so this needn't be a workable etch, and one step's rate isn't a film's etch rate.", "cluster_smiles": "F[Si:1](F)(F)[N:2]([SiH3])[SiH3]", "etchant_smiles": "[F-:3]", "numbered_atoms": "1 is the centre, 2 leaves it, and 3 or an atom like it attacks. Protons on N, O, S and halogens are free to move, so the names are of the starting forms.", "total_charge": -1, "method": {"search": "A learned potential (OrbMol-v2), with a correction for the solvent that we fitted to DFT, searched at random for the complexes, intermediates and saddles, with protons passing directly or by way of the other molecules. It kept only paths on which the named etchant breaks the named bond, though a water may bind the centre too, and which leave the cluster's other bonds whole. So an attack by another of the molecules, on another bond or on a capping group may be faster. Most of that search ran on a quicker network that we taught to copy the potential, which then refined the lowest. All structures are closed shells, so no path by way of radicals, or of the solid's own electrons and holes, was searched.", "structures_and_vibrations": "B3LYP-D4 in PySCF, in a C-PCM continuum of water with SMD's radii (but at least 2 Å for metals), then converged the lowest candidates, followed each saddle downhill to both its ends by relaxations in short steps, and gave the vibrations, by differences of its forces. Its basis is def2-SVP on H to F, and def2-TZVP on heavier atoms without the main groups' f functions, with diffuse functions on N, chalcogens and halogens. Every structure, vibration and energy here is from DFT or beyond. ", "energies": "Final energies are single points by PySCF, in the def2-TZVPD basis with density fitting, in SMD's continuum of water at 25 °C, with SMD18's radii for Br and I and at least 2 Å for each metal. Elements past Kr have def2's scalar-relativistic core potentials, and there is no other relativity, no spin–orbit coupling and no counterpoise correction. The second continuum is C-PCM, with 1.2 times the van der Waals radii (1.32 Å for H, and at least 2.4 Å for metals) and no surface tensions. The values in a vacuum are on the same structures. There most ions with two or more negative charges don't bind their last electrons, which only the basis holds in. CCSD(T) is a composite estimate of its basis limit in a vacuum, with ωB97M-V's solvation energy added: Hartree–Fock in quadruple zeta, MP2's correlation extrapolated from triple and quadruple zeta (both by PySCF), and Psi4's DLPNO-CCSD(T) less its local MP2 in triple zeta, with its normal cut-offs, but for a tight one on pairs and looser ones on triples. The bases are jun-cc-pV(n+d)Z for H, B to F and Al to Cl, cc-pwCVnZ for the d block, and aug-cc-pwCVnZ less its highest diffuse shell for the heavier p block, with core potentials from Cu on. The d block's outer cores and the heavier p block's d shells are correlated, and other cores are frozen. On 14 small reactions of ours, the local approximation was 0.014 eV (0.6% of their mean size) from canonical CCSD(T) on average, and at most 0.04 eV (3%), and bound every complex a little too weakly.", "charges_and_bond_orders": "Charges, Wiberg's bond orders (both in intrinsic atomic orbitals) and frontier levels are ωB97M-V's in SMD. Atoms are numbered by their lines in that point's own structure, and angles are in degrees.", "free_energies": "A free energy adds to each method's energy the zero-point and thermal terms of a rigid rotor and harmonic oscillator, with Grimme's free-rotor entropy for soft modes, at 1 mol/L. Each state is the lowest arrangement that was found for it, with no symmetry number or entropy of conformers, so values are for one bond. Changes of conformer and of hydrogen bonds, the moves of protons away from an intermediate's centre or within the reactants' and products' complexes, and a metal's uptake of water are all taken to be fast.", "barriers_and_rates": "The barrier is the largest rise in free energy along the path, from the separate reactants, their complex, or any intermediate that is reached before that rise's top. B3LYP-D4, with estimated thermal terms, judges which minima off the path are so reached. But where such a minimum seemed deep enough to raise the barrier, and its way in lay within about 30 kJ/mol of that top, ωB97M-V at 25 °C settles it for all methods. Every method's barrier is along the path that is lowest by ωB97M-V, which needn't be its own lowest. Rates are Eyring's, with no tunnelling or recrossing. The continuum is that of pure water at 25 °C at every temperature, which is a rough stand-in for a hot or concentrated bath, and its own entropy is counted in the energy. Bringing molecules together costs a gas's entropy here, so a barrier from the separate reactants probably grows too fast with temperature, by roughly 15 kJ/mol in 100 K, and these rates give no reliable activation energy."}, "known_errors": "These calculations missed their check against measurements, in every method. On 31 measured rates of molecules in water, ωB97M-V's barriers are 13 kJ/mol (17%) off on average, which is over a hundredfold in rate. It orders 49 of 53 clearly different pairs of molecules' rates rightly, but its differences are about as far off as the measured ones are large. Against 19 etch rates of Si, Ge and their compounds, each taken as one site's barrier, it's 27 kJ/mol (30%) off, and orders only 16 of 21 clear pairs rightly, so it doesn't predict selectivities. Its 22 activation energies are 30 kJ/mol (51%) too low on average. No molecule tested an oxidation, fluoride's attack on Si, or any bond of Si or Ge but Si–O, and nothing tested HfO₂, ZrO₂, a low-k film or any III–V compound but AlN. For Si–N bonds, ωB97M-V's barriers are 38 kJ/mol (40%) too low on average against six etch rates of silicon nitride, and they wrongly make it faster than silica in dilute HF. The continuum alone hydrates a small ion too weakly, so with few waters the separate reactants lie too high, by tens of kJ/mol where there are none, and the levels above them are too low. The barrier can still be much higher, with so little water to carry a proton or hydrate the group that leaves. In our own tests, three new searches in place of the one, with an earlier and less thorough way of following them up, moved 102 barriers by 4 kJ/mol (6%) on average, 13 of them by over 10, and by at most 26. Converging and vibrating the structures again in a triple-zeta basis on every atom moved 21 smaller cases' barriers by 1.2 kJ/mol (1.4%) on average, and by at most 4. The forces leave out the grid's response. Adding it, on a finer grid, moved 34 structures' free energies by 0.3 kJ/mol on average (0.4% of a typical barrier), and by at most 3.", "separate_reactants": {"about": "The zero of every level is the cluster alone at 1 mol/L, and the etchant together with its waters at 1 mol/L, each in the continuum.", "cluster": {"centre": "Si2", "centre's_charge": 2.08, "centre's_neighbours": [{"atoms": "Si2–N5", "group": "N(Si)(Si), which leaves", "length_ang": 1.675, "bond_order": 0.83, "charge": -1.36, "hydrogen_bonds_accepted": 0}, {"atoms": "Si2–F1", "group": "F", "length_ang": 1.591, "bond_order": 0.66, "charge": -0.56, "hydrogen_bonds_accepted": 0, "angle_from_the_leaving_atom": 114}, {"atoms": "Si2–F3", "group": "F", "length_ang": 1.592, "bond_order": 0.65, "charge": -0.56, "hydrogen_bonds_accepted": 0, "angle_from_the_leaving_atom": 110}, {"atoms": "Si2–F4", "group": "F", "length_ang": 1.592, "bond_order": 0.66, "charge": -0.56, "hydrogen_bonds_accepted": 0, "angle_from_the_leaving_atom": 114}], "highest_filled_eV": -10.519, "lowest_empty_eV": 0.73}, "etchant_with_its_waters": {"molecules": "F⁻ + H₂O", "highest_filled_eV": -10.599}}, "mechanism": "associative: the centre takes a new group, and the bond breaks afterwards", "lowest_path_found": [{"point": "the reactants' complex", "molecules": "Si₃H₆NF₃ + F⁻ + H₂O", "free_energy_at_25_C_kJ_per_mol": {"ωB97M-V": 30.2, "PBE0-D3(BJ)": 31.3, "r²SCAN-D4": 28.5, "LC-ωPBE-D3(BJ)": 32.3, "CCSD(T)": 32.4, "ωB97M-V in C-PCM": 33.1}, "energy_without_thermal_terms_by_ωB97M-V_kJ_per_mol": -11.6, "centre": "Si2", "centre's_charge": 2.06, "centre's_neighbours": [{"atoms": "Si2–N5", "group": "N(Si)(Si), which leaves", "length_ang": 1.677, "bond_order": 0.83, "charge": -1.36, "hydrogen_bonds_accepted": 0}, {"atoms": "Si2–F1", "group": "F", "length_ang": 1.595, "bond_order": 0.65, "charge": -0.57, "hydrogen_bonds_accepted": 0, "angle_from_the_leaving_atom": 113}, {"atoms": "Si2–F3", "group": "F", "length_ang": 1.589, "bond_order": 0.66, "charge": -0.56, "hydrogen_bonds_accepted": 0, "angle_from_the_leaving_atom": 114}, {"atoms": "Si2–F4", "group": "F", "length_ang": 1.59, "bond_order": 0.65, "charge": -0.56, "hydrogen_bonds_accepted": 0, "angle_from_the_leaving_atom": 111}]}, {"point": "saddle 1", "what": "Between the two ends of its descents, Si2–F8 forms.", "unstable_mode_per_cm": "54i", "that_mode_mostly_changes": ["Si2–F8"], "free_energy_at_25_C_kJ_per_mol": {"ωB97M-V": 29.8, "PBE0-D3(BJ)": 33.9, "r²SCAN-D4": 25.7, "LC-ωPBE-D3(BJ)": 35.4, "CCSD(T)": 32.6, "ωB97M-V in C-PCM": 33.3}, "energy_without_thermal_terms_by_ωB97M-V_kJ_per_mol": -11.3, "note": "By ωB97M-V, with the thermal terms, it lies under a neighbouring minimum, and so is no barrier from that side.", "centre": "Si2", "centre's_charge": 2.05, "centre's_neighbours": [{"atoms": "Si2–N5", "group": "N(Si)(Si), which leaves", "length_ang": 1.695, "bond_order": 0.79, "charge": -1.36, "hydrogen_bonds_accepted": 0}, {"atoms": "Si2–F1", "group": "F", "length_ang": 1.59, "bond_order": 0.65, "charge": -0.56, "hydrogen_bonds_accepted": 0, "angle_from_the_leaving_atom": 106}, {"atoms": "Si2–F3", "group": "F", "length_ang": 1.589, "bond_order": 0.66, "charge": -0.56, "hydrogen_bonds_accepted": 0, "angle_from_the_leaving_atom": 110}, {"atoms": "Si2–F4", "group": "F", "length_ang": 1.589, "bond_order": 0.65, "charge": -0.56, "hydrogen_bonds_accepted": 0, "angle_from_the_leaving_atom": 110}, {"atoms": "Si2–F8", "group": "F", "length_ang": 2.893, "bond_order": 0.08, "charge": -0.81, "hydrogen_bonds_accepted": 1, "angle_from_the_leaving_atom": 178}], "other_imaginary_modes_counted_as_real_per_cm": ["13i"]}, {"point": "intermediate 1", "what": "an adduct", "molecules": "Si₃H₆NF₄⁻ + H₂O", "free_energy_at_25_C_kJ_per_mol": {"ωB97M-V": -78.8, "PBE0-D3(BJ)": -70.0, "r²SCAN-D4": -78.8, "LC-ωPBE-D3(BJ)": -70.6, "CCSD(T)": -76.8, "ωB97M-V in C-PCM": -77.7}, "energy_without_thermal_terms_by_ωB97M-V_kJ_per_mol": -129.8, "centre": "Si2", "centre's_charge": 2.0, "centre's_neighbours": [{"atoms": "Si2–N5", "group": "N(Si)(Si), which leaves", "length_ang": 1.736, "bond_order": 0.73, "charge": -1.34, "hydrogen_bonds_accepted": 0}, {"atoms": "Si2–F1", "group": "F", "length_ang": 1.699, "bond_order": 0.5, "charge": -0.63, "hydrogen_bonds_accepted": 0, "angle_from_the_leaving_atom": 92}, {"atoms": "Si2–F3", "group": "F", "length_ang": 1.639, "bond_order": 0.59, "charge": -0.6, "hydrogen_bonds_accepted": 0, "angle_from_the_leaving_atom": 122}, {"atoms": "Si2–F4", "group": "F", "length_ang": 1.639, "bond_order": 0.6, "charge": -0.6, "hydrogen_bonds_accepted": 0, "angle_from_the_leaving_atom": 122}, {"atoms": "Si2–F8", "group": "F", "length_ang": 1.725, "bond_order": 0.47, "charge": -0.6, "hydrogen_bonds_accepted": 1, "angle_from_the_leaving_atom": 91}]}, {"point": "saddle 2", "what": "Between the two ends of its descents, Si2–O9 forms.", "unstable_mode_per_cm": "61i", "that_mode_mostly_changes": ["Si2–O9"], "free_energy_at_25_C_kJ_per_mol": {"ωB97M-V": -50.2, "PBE0-D3(BJ)": -35.9, "r²SCAN-D4": -49.9, "LC-ωPBE-D3(BJ)": -38.7, "CCSD(T)": -44.7, "ωB97M-V in C-PCM": -51.3}, "energy_without_thermal_terms_by_ωB97M-V_kJ_per_mol": -103.4, "centre": "Si2", "centre's_charge": 1.97, "centre's_neighbours": [{"atoms": "Si2–N5", "group": "N(Si)(Si), which leaves", "length_ang": 1.755, "bond_order": 0.67, "charge": -1.34, "hydrogen_bonds_accepted": 0}, {"atoms": "Si2–F1", "group": "F", "length_ang": 1.669, "bond_order": 0.55, "charge": -0.62, "hydrogen_bonds_accepted": 0, "angle_from_the_leaving_atom": 106}, {"atoms": "Si2–F3", "group": "F", "length_ang": 1.687, "bond_order": 0.52, "charge": -0.62, "hydrogen_bonds_accepted": 0, "angle_from_the_leaving_atom": 97}, {"atoms": "Si2–F4", "group": "F", "length_ang": 1.687, "bond_order": 0.52, "charge": -0.62, "hydrogen_bonds_accepted": 0, "angle_from_the_leaving_atom": 98}, {"atoms": "Si2–F8", "group": "F", "length_ang": 1.67, "bond_order": 0.55, "charge": -0.62, "hydrogen_bonds_accepted": 0, "angle_from_the_leaving_atom": 106}, {"atoms": "Si2–O9", "group": "OH₂", "length_ang": 2.683, "bond_order": 0.1, "charge": -0.76, "hydrogen_bonds_accepted": 0, "angle_from_the_leaving_atom": 180}]}, {"point": "intermediate 2", "what": "an adduct", "molecules": "Si₃H₈NOF₄⁻", "free_energy_at_25_C_kJ_per_mol": {"ωB97M-V": -51.4, "PBE0-D3(BJ)": -35.2, "r²SCAN-D4": -51.1, "LC-ωPBE-D3(BJ)": -39.7, "CCSD(T)": -42.8, "ωB97M-V in C-PCM": -51.6}, "energy_without_thermal_terms_by_ωB97M-V_kJ_per_mol": -112.1, "centre": "Si2", "centre's_charge": 1.95, "centre's_neighbours": [{"atoms": "Si2–N5", "group": "N(Si)(Si), which leaves", "length_ang": 1.788, "bond_order": 0.63, "charge": -1.33, "hydrogen_bonds_accepted": 0}, {"atoms": "Si2–F1", "group": "F", "length_ang": 1.691, "bond_order": 0.51, "charge": -0.63, "hydrogen_bonds_accepted": 0, "angle_from_the_leaving_atom": 95}, {"atoms": "Si2–F3", "group": "F", "length_ang": 1.695, "bond_order": 0.51, "charge": -0.63, "hydrogen_bonds_accepted": 0, "angle_from_the_leaving_atom": 95}, {"atoms": "Si2–F4", "group": "F", "length_ang": 1.691, "bond_order": 0.52, "charge": -0.64, "hydrogen_bonds_accepted": 0, "angle_from_the_leaving_atom": 99}, {"atoms": "Si2–F8", "group": "F", "length_ang": 1.692, "bond_order": 0.52, "charge": -0.64, "hydrogen_bonds_accepted": 0, "angle_from_the_leaving_atom": 99}, {"atoms": "Si2–O9", "group": "OH₂", "length_ang": 2.126, "bond_order": 0.28, "charge": -0.68, "hydrogen_bonds_accepted": 0, "angle_from_the_leaving_atom": 180}]}, {"point": "saddle 3", "what": "Between the two ends of its descents, H17 moves from O9 to N5.", "unstable_mode_per_cm": "1369i", "that_mode_mostly_changes": ["N5–H17", "O9–H17"], "free_energy_at_25_C_kJ_per_mol": {"ωB97M-V": -5.5, "PBE0-D3(BJ)": -0.3, "r²SCAN-D4": -17.1, "LC-ωPBE-D3(BJ)": -0.6, "CCSD(T)": 4.8, "ωB97M-V in C-PCM": -7.6}, "energy_without_thermal_terms_by_ωB97M-V_kJ_per_mol": -60.8, "centre": "Si2", "centre's_charge": 1.97, "centre's_neighbours": [{"atoms": "Si2–N5", "group": "N(Si)(Si), which leaves", "length_ang": 1.963, "bond_order": 0.43, "charge": -1.26, "hydrogen_bonds_accepted": 1}, {"atoms": "Si2–F1", "group": "F", "length_ang": 1.69, "bond_order": 0.5, "charge": -0.63, "hydrogen_bonds_accepted": 0, "angle_from_the_leaving_atom": 88}, {"atoms": "Si2–F3", "group": "F", "length_ang": 1.697, "bond_order": 0.5, "charge": -0.63, "hydrogen_bonds_accepted": 0, "angle_from_the_leaving_atom": 88}, {"atoms": "Si2–F4", "group": "F", "length_ang": 1.672, "bond_order": 0.54, "charge": -0.63, "hydrogen_bonds_accepted": 0, "angle_from_the_leaving_atom": 96}, {"atoms": "Si2–F8", "group": "F", "length_ang": 1.673, "bond_order": 0.55, "charge": -0.63, "hydrogen_bonds_accepted": 0, "angle_from_the_leaving_atom": 168}, {"atoms": "Si2–O9", "group": "OH₂", "length_ang": 1.892, "bond_order": 0.41, "charge": -0.81, "hydrogen_bonds_accepted": 0, "angle_from_the_leaving_atom": 75}], "other_changing_bonds": [{"atoms": "N5–H17", "length_ang": 1.321, "bond_order": 0.38}, {"atoms": "O9–H17", "length_ang": 1.214, "bond_order": 0.42}]}, {"point": "intermediate 3", "what": "an adduct", "molecules": "Si₃H₈NOF₄⁻", "free_energy_at_25_C_kJ_per_mol": {"ωB97M-V": -69.4, "PBE0-D3(BJ)": -53.7, "r²SCAN-D4": -68.9, "LC-ωPBE-D3(BJ)": -61.1, "CCSD(T)": -59.0, "ωB97M-V in C-PCM": -66.1}, "energy_without_thermal_terms_by_ωB97M-V_kJ_per_mol": -134.4, "centre": "Si2", "centre's_charge": 1.96, "centre's_neighbours": [{"atoms": "Si2–N5", "group": "NH(Si)(Si), which leaves", "length_ang": 2.098, "bond_order": 0.34, "charge": -1.1, "hydrogen_bonds_accepted": 0}, {"atoms": "Si2–F1", "group": "F", "length_ang": 1.71, "bond_order": 0.49, "charge": -0.64, "hydrogen_bonds_accepted": 0, "angle_from_the_leaving_atom": 87}, {"atoms": "Si2–F3", "group": "F", "length_ang": 1.686, "bond_order": 0.53, "charge": -0.64, "hydrogen_bonds_accepted": 0, "angle_from_the_leaving_atom": 176}, {"atoms": "Si2–F4", "group": "F", "length_ang": 1.71, "bond_order": 0.49, "charge": -0.63, "hydrogen_bonds_accepted": 0, "angle_from_the_leaving_atom": 84}, {"atoms": "Si2–F8", "group": "F", "length_ang": 1.69, "bond_order": 0.51, "charge": -0.65, "hydrogen_bonds_accepted": 0, "angle_from_the_leaving_atom": 86}, {"atoms": "Si2–O9", "group": "OH", "length_ang": 1.724, "bond_order": 0.61, "charge": -0.96, "hydrogen_bonds_accepted": 0, "angle_from_the_leaving_atom": 88}]}, {"point": "saddle 4", "what": "Between the two ends of its descents, Si2–N5 breaks.", "unstable_mode_per_cm": "85i", "that_mode_mostly_changes": ["Si2–N5"], "free_energy_at_25_C_kJ_per_mol": {"ωB97M-V": -68.9, "PBE0-D3(BJ)": -53.7, "r²SCAN-D4": -69.7, "LC-ωPBE-D3(BJ)": -57.4, "CCSD(T)": -60.6, "ωB97M-V in C-PCM": -67.6}, "energy_without_thermal_terms_by_ωB97M-V_kJ_per_mol": -130.3, "centre": "Si2", "centre's_charge": 2.0, "centre's_neighbours": [{"atoms": "Si2–N5", "group": "NH(Si)(Si), which leaves", "length_ang": 2.542, "bond_order": 0.15, "charge": -1.14, "hydrogen_bonds_accepted": 0}, {"atoms": "Si2–F1", "group": "F", "length_ang": 1.691, "bond_order": 0.52, "charge": -0.63, "hydrogen_bonds_accepted": 0, "angle_from_the_leaving_atom": 84}, {"atoms": "Si2–F3", "group": "F", "length_ang": 1.655, "bond_order": 0.56, "charge": -0.62, "hydrogen_bonds_accepted": 0, "angle_from_the_leaving_atom": 176}, {"atoms": "Si2–F4", "group": "F", "length_ang": 1.679, "bond_order": 0.54, "charge": -0.62, "hydrogen_bonds_accepted": 0, "angle_from_the_leaving_atom": 80}, {"atoms": "Si2–F8", "group": "F", "length_ang": 1.676, "bond_order": 0.53, "charge": -0.64, "hydrogen_bonds_accepted": 0, "angle_from_the_leaving_atom": 83}, {"atoms": "Si2–O9", "group": "OH", "length_ang": 1.701, "bond_order": 0.66, "charge": -0.94, "hydrogen_bonds_accepted": 0, "angle_from_the_leaving_atom": 83}]}, {"point": "the products' complex", "molecules": "SiHOF₄⁻ + Si₂H₇N", "free_energy_at_25_C_kJ_per_mol": {"ωB97M-V": -92.2, "PBE0-D3(BJ)": -86.1, "r²SCAN-D4": -97.2, "LC-ωPBE-D3(BJ)": -84.2, "CCSD(T)": -92.9, "ωB97M-V in C-PCM": -94.6}, "energy_without_thermal_terms_by_ωB97M-V_kJ_per_mol": -145.2, "centre": "Si2", "centre's_charge": 2.04, "centre's_neighbours": [{"atoms": "Si2–N5", "group": "NH(Si)(Si), which leaves", "length_ang": 3.83, "bond_order": 0, "charge": -1.18, "hydrogen_bonds_accepted": 1}, {"atoms": "Si2–F1", "group": "F", "length_ang": 1.642, "bond_order": 0.58, "charge": -0.61, "hydrogen_bonds_accepted": 0}, {"atoms": "Si2–F3", "group": "F", "length_ang": 1.642, "bond_order": 0.58, "charge": -0.61, "hydrogen_bonds_accepted": 0}, {"atoms": "Si2–F4", "group": "F", "length_ang": 1.691, "bond_order": 0.52, "charge": -0.65, "hydrogen_bonds_accepted": 0}, {"atoms": "Si2–F8", "group": "F", "length_ang": 1.71, "bond_order": 0.5, "charge": -0.65, "hydrogen_bonds_accepted": 1}, {"atoms": "Si2–O9", "group": "OH", "length_ang": 1.653, "bond_order": 0.74, "charge": -0.93, "hydrogen_bonds_accepted": 0}]}], "barrier": {"at_25_C_kJ_per_mol": {"ωB97M-V": 73.3, "PBE0-D3(BJ)": 69.7, "r²SCAN-D4": 61.7, "LC-ωPBE-D3(BJ)": 70.0, "CCSD(T)": 81.5, "ωB97M-V in C-PCM": 70.1}, "range_over_the_methods_kJ_per_mol": 19.8, "that_range_as_percent_of_ωB97M-V's_barrier": 27, "by_ωB97M-V_it_runs": "from intermediate 1 to saddle 3", "its_parts_by_ωB97M-V_kJ_per_mol": {"energy_in_a_vacuum": 93.8, "the_continuum": -24.9, "zero_point_energy": -5.4, "thermal_enthalpy": -6.4, "minus_T_times_entropy": 16.1}, "the_same_rise_by_the_structures'_B3LYP-D4_kJ_per_mol": 78.0}, "rates": [{"celsius": 25, "barrier_by_ωB97M-V_kJ_per_mol": 73.3, "log10_of_the_rate_per_second_with_1_mol_per_L_of_etchant": {"ωB97M-V": 0.0, "PBE0-D3(BJ)": 0.6, "r²SCAN-D4": 2.0, "LC-ωPBE-D3(BJ)": 0.5, "CCSD(T)": -1.5, "ωB97M-V in C-PCM": 0.5}}, {"celsius": 80, "barrier_by_ωB97M-V_kJ_per_mol": 75.6, "log10_of_the_rate_per_second_with_1_mol_per_L_of_etchant": {"ωB97M-V": 1.7, "PBE0-D3(BJ)": 2.2, "r²SCAN-D4": 3.4, "LC-ωPBE-D3(BJ)": 2.2, "CCSD(T)": 0.5, "ωB97M-V in C-PCM": 2.1}}], "another_path": {"mechanism": "associative: the centre takes a new group, and the bond breaks afterwards", "points": ["the reactants' complex", {"point": "held point 1", "what": "No lower saddle was found for this part, in which Si2–O9 forms and H16 moves from O9 to F8. In its place this is the structure relaxed with Si2–O9 held apart, from which DFT falls to the bonded side when it's let go.", "force_left_on_that_bond_eV_per_ang": 0.09, "free_energy_at_25_C_kJ_per_mol": {"ωB97M-V": 31.6, "PBE0-D3(BJ)": 35.1, "r²SCAN-D4": 29.8, "LC-ωPBE-D3(BJ)": 35.2, "CCSD(T)": 35.2, "ωB97M-V in C-PCM": 31.1}, "energy_without_thermal_terms_by_ωB97M-V_kJ_per_mol": -13.8, "centre": "Si2", "centre's_charge": 2.06, "centre's_neighbours": [{"atoms": "Si2–N5", "group": "N(Si)(Si), which leaves", "length_ang": 1.676, "bond_order": 0.83, "charge": -1.35, "hydrogen_bonds_accepted": 0}, {"atoms": "Si2–F1", "group": "F", "length_ang": 1.592, "bond_order": 0.65, "charge": -0.57, "hydrogen_bonds_accepted": 0, "angle_from_the_leaving_atom": 116}, {"atoms": "Si2–F3", "group": "F", "length_ang": 1.598, "bond_order": 0.64, "charge": -0.57, "hydrogen_bonds_accepted": 0, "angle_from_the_leaving_atom": 111}, {"atoms": "Si2–F4", "group": "F", "length_ang": 1.588, "bond_order": 0.66, "charge": -0.56, "hydrogen_bonds_accepted": 0, "angle_from_the_leaving_atom": 114}, {"atoms": "Si2–O9", "group": "OH₂", "length_ang": 3.367, "bond_order": 0, "charge": -0.87, "hydrogen_bonds_accepted": 0, "angle_from_the_leaving_atom": 79}]}, {"point": "intermediate 4", "what": "an adduct", "molecules": "Si₃H₇NOF₃⁻ + HF", "free_energy_at_25_C_kJ_per_mol": {"ωB97M-V": -52.4, "PBE0-D3(BJ)": -47.6, "r²SCAN-D4": -54.2, "LC-ωPBE-D3(BJ)": -47.9, "CCSD(T)": -48.5, "ωB97M-V in C-PCM": -58.7}, "energy_without_thermal_terms_by_ωB97M-V_kJ_per_mol": -107.6, "centre": "Si2", "centre's_charge": 1.96, "centre's_neighbours": [{"atoms": "Si2–N5", "group": "N(Si)(Si), which leaves", "length_ang": 1.744, "bond_order": 0.72, "charge": -1.33, "hydrogen_bonds_accepted": 0}, {"atoms": "Si2–F1", "group": "F", "length_ang": 1.703, "bond_order": 0.49, "charge": -0.63, "hydrogen_bonds_accepted": 0, "angle_from_the_leaving_atom": 92}, {"atoms": "Si2–F3", "group": "F", "length_ang": 1.716, "bond_order": 0.48, "charge": -0.63, "hydrogen_bonds_accepted": 0, "angle_from_the_leaving_atom": 92}, {"atoms": "Si2–F4", "group": "F", "length_ang": 1.644, "bond_order": 0.59, "charge": -0.6, "hydrogen_bonds_accepted": 0, "angle_from_the_leaving_atom": 119}, {"atoms": "Si2–O9", "group": "OH", "length_ang": 1.693, "bond_order": 0.65, "charge": -0.84, "hydrogen_bonds_accepted": 1, "angle_from_the_leaving_atom": 124}]}, {"point": "saddle 5", "what": "Between the two ends of its descents, Si2–F8 forms and H16 moves from F8 to N5.", "unstable_mode_per_cm": "175i", "that_mode_mostly_changes": ["Si2–F8", "F8–H16"], "free_energy_at_25_C_kJ_per_mol": {"ωB97M-V": 18.5, "PBE0-D3(BJ)": 26.3, "r²SCAN-D4": 13.2, "LC-ωPBE-D3(BJ)": 22.1, "CCSD(T)": 30.2, "ωB97M-V in C-PCM": 18.4}, "energy_without_thermal_terms_by_ωB97M-V_kJ_per_mol": -38.7, "centre": "Si2", "centre's_charge": 1.97, "centre's_neighbours": [{"atoms": "Si2–N5", "group": "NH(Si)(Si), which leaves", "length_ang": 1.911, "bond_order": 0.48, "charge": -1.16, "hydrogen_bonds_accepted": 0}, {"atoms": "Si2–F1", "group": "F", "length_ang": 1.682, "bond_order": 0.52, "charge": -0.61, "hydrogen_bonds_accepted": 0, "angle_from_the_leaving_atom": 87}, {"atoms": "Si2–F3", "group": "F", "length_ang": 1.673, "bond_order": 0.52, "charge": -0.61, "hydrogen_bonds_accepted": 0, "angle_from_the_leaving_atom": 87}, {"atoms": "Si2–F4", "group": "F", "length_ang": 1.653, "bond_order": 0.58, "charge": -0.61, "hydrogen_bonds_accepted": 0, "angle_from_the_leaving_atom": 147}, {"atoms": "Si2–F8", "group": "F", "length_ang": 2.538, "bond_order": 0.12, "charge": -0.76, "hydrogen_bonds_accepted": 1, "angle_from_the_leaving_atom": 64}, {"atoms": "Si2–O9", "group": "OH", "length_ang": 1.661, "bond_order": 0.7, "charge": -0.93, "hydrogen_bonds_accepted": 0, "angle_from_the_leaving_atom": 106}], "other_changing_bonds": [{"atoms": "N5–H16", "length_ang": 1.116, "bond_order": 0.62}, {"atoms": "F8–H16", "length_ang": 1.405, "bond_order": 0.2}]}, "intermediate 3", "saddle 4", "the products' complex"], "barrier_at_25_C_kJ_per_mol": {"ωB97M-V": 70.9, "PBE0-D3(BJ)": 73.9, "r²SCAN-D4": 67.4, "LC-ωPBE-D3(BJ)": 70.1, "CCSD(T)": 78.7, "ωB97M-V in C-PCM": 77.1}}, "net_reaction": {"about": "That bond's reaction with the neutral reagent, between separate molecules in the continuum with no explicit water, each at 1 mol/L but for water, which is pure. Against eight measured equilibria, ωB97M-V's net reactions are 28 kJ/mol (109%) too favourable for the four in which HF replaces a borate's OH, and 6 (47%) off on average for the rest. Against the NBS tables (Wagman et al., J. Phys. Chem. Ref. Data 11, Suppl. 2, 1982), ωB97M-V in SMD hydrates a lone HF 14 kJ/mol (43%) too weakly, and a water 4 kJ/mol (16%) too strongly, which by itself makes the side with HF too high.", "smiles": "F + F[Si](F)(F)N([SiH3])[SiH3] >> F[Si](F)(F)F + [SiH3]N[SiH3]", "free_energy_at_25_C_kJ_per_mol": {"ωB97M-V": -50.0, "PBE0-D3(BJ)": -47.3, "r²SCAN-D4": -57.0, "LC-ωPBE-D3(BJ)": -43.2, "CCSD(T)": -53.4, "ωB97M-V in C-PCM": -51.4}, "energy_without_thermal_terms_by_ωB97M-V_kJ_per_mol": -40.1}, "other_saddles_or_held_points": {"about": "These are the structures' own B3LYP-D4 energies, with no thermal terms, above the reactants' complex. None is on the paths above.", "list": [{"between": ["intermediate 1", "a side reaction's product"], "is_a_saddle": true, "energy_kJ_per_mol": -10.5, "changing_bonds_ang": ["Si–F 3.66", "Si–F 1.85"]}, {"between": ["intermediate 4", "intermediate 2"], "is_a_saddle": true, "energy_kJ_per_mol": -4.9, "changing_bonds_ang": ["Si–F 2.35", "F–H 1.32", "O–H 1.08"]}]}, "starts_in_the_search": 10730, "series": ["Si–N(SiH₃)₂, with NH₂ or F on the centre, in which what changes is the number of F groups on the centre", "SiF₃ bound to N, in which what changes is the group that leaves", "SiF₃ bound to SiH₃ through a bridge, in which what changes is the bridge", "SiF₃–N(SiH₃)₂ with each etchant"], "structures_ang": {"the separate cluster": ["F -1.927 -1.935 0.408", "Si -1.650 -0.385 0.175", "F -2.467 0.034 -1.125", "F -2.358 0.335 1.406", "N -0.030 0.000 -0.006", "Si 1.137 -0.373 1.275", "Si 0.601 0.782 -1.466", "H 1.771 0.876 1.752", "H 2.174 -1.291 0.753", "H 0.373 -1.018 2.368", "H 2.046 0.982 -1.212", "H 0.401 -0.089 -2.646", "H -0.073 2.082 -1.682"], "the reactants' complex": ["F -2.455 1.120 -1.601", "Si -1.338 0.089 -1.119", "F -0.475 -0.179 -2.426", "F -2.119 -1.251 -0.765", "N -0.453 0.631 0.198", "Si 0.652 2.009 0.052", "Si -0.621 -0.076 1.814", "F 2.769 -1.235 -1.313", "O 0.856 -2.744 -0.792", "H 0.175 3.123 0.901", "H 0.646 2.413 -1.373", "H 2.009 1.605 0.479", "H 0.135 0.819 2.719", "H -0.045 -1.440 1.854", "H -2.048 -0.129 2.201", "H 1.639 -2.109 -0.983", "H 0.675 -2.645 0.153"], "saddle 1": ["F 0.008 -1.641 1.462", "Si -0.226 -0.290 0.657", "F 0.299 0.963 1.482", "F -1.768 -0.069 0.340", "N 0.644 -0.441 -0.790", "Si 1.549 -1.900 -1.193", "Si 0.664 0.863 -1.978", "F -1.684 -0.151 3.152", "O -2.561 2.157 2.813", "H 2.624 -2.149 -0.205", "H 2.141 -1.650 -2.529", "H 0.654 -3.078 -1.253", "H -0.154 1.969 -1.428", "H 0.089 0.396 -3.261", "H 2.053 1.322 -2.210", "H -2.142 2.491 2.007", "H -2.187 1.209 2.935"], "intermediate 1": ["F -1.609 -0.289 2.126", "Si -0.934 -0.897 0.690", "F 0.014 -1.900 1.576", "F -2.398 -1.503 0.273", "N -0.399 0.678 0.190", "Si -0.713 2.047 1.235", "Si 0.442 0.868 -1.333", "F -0.284 -1.620 -0.735", "O 2.105 -2.984 -1.078", "H -0.059 1.922 2.561", "H -2.161 2.305 1.430", "H -0.140 3.248 0.578", "H 1.729 0.131 -1.375", "H -0.381 0.469 -2.499", "H 0.758 2.310 -1.491", "H 1.268 -2.499 -0.935", "H 2.763 -2.286 -1.213"], "saddle 2": ["F 1.319 0.720 1.431", "Si 0.274 0.784 0.131", "F 1.614 0.582 -0.875", "F -0.899 1.393 1.179", "N -0.385 -0.834 -0.041", "Si 0.466 -1.984 -1.025", "Si -1.866 -1.227 0.774", "F -0.423 1.696 -1.082", "O 1.276 3.261 0.375", "H -0.271 -3.273 -0.987", "H 1.844 -2.248 -0.536", "H 0.560 -1.569 -2.449", "H -1.754 -1.131 2.253", "H -3.000 -0.367 0.347", "H -2.226 -2.630 0.447", "H 1.249 3.635 -0.519", "H 2.222 3.192 0.577"], "intermediate 2": ["F -0.762 1.090 -1.587", "Si -0.942 0.107 -0.224", "F -1.431 -0.856 1.082", "F -1.302 1.484 0.690", "N 0.808 -0.023 0.122", "Si 1.912 0.889 -0.842", "Si 1.330 -1.064 1.395", "F -1.117 -1.233 -1.243", "O -3.020 0.261 -0.643", "H 3.290 0.689 -0.317", "H 1.650 2.353 -0.809", "H 1.939 0.477 -2.272", "H 2.817 -1.075 1.429", "H 0.896 -2.475 1.214", "H 0.876 -0.632 2.745", "H -3.416 -0.603 -0.847", "H -3.527 0.611 0.108"], "saddle 3": ["F 1.878 0.304 -1.268", "Si 1.188 -0.920 -0.330", "F 0.375 -2.125 0.546", "F 2.120 -0.510 0.996", "N -0.292 0.303 0.079", "Si -1.356 -0.169 1.395", "Si -0.019 2.004 -0.267", "F 2.257 -2.050 -0.945", "O -0.048 -1.172 -1.741", "H -2.262 0.969 1.700", "H -0.614 -0.488 2.637", "H -2.202 -1.320 1.004", "H 1.220 2.516 0.365", "H -1.154 2.787 0.287", "H 0.021 2.250 -1.727", "H -0.518 -2.020 -1.706", "H -0.593 -0.358 -1.024"], "intermediate 3": ["F 2.038 0.203 -0.332", "Si 0.698 0.936 -1.102", "F 1.676 1.997 -1.974", "F 0.604 2.039 0.202", "N -0.514 -0.277 0.106", "Si 0.371 -1.682 0.790", "Si -1.476 0.656 1.305", "F -0.738 1.572 -1.726", "O 0.650 -0.297 -2.307", "H 1.238 -1.209 1.885", "H -0.649 -2.599 1.360", "H 1.109 -2.394 -0.267", "H -0.605 0.998 2.446", "H -2.544 -0.255 1.791", "H -2.109 1.833 0.688", "H 1.426 -0.870 -2.278", "H -1.174 -0.651 -0.589"], "saddle 4": ["F 2.103 0.285 -0.426", "Si 0.838 1.070 -1.228", "F 1.793 2.104 -2.099", "F 0.681 2.060 0.120", "N -0.638 -0.398 0.230", "Si 0.314 -1.749 0.827", "Si -1.556 0.599 1.352", "F -0.636 1.650 -1.773", "O 0.683 -0.227 -2.316", "H 1.216 -1.249 1.886", "H -0.563 -2.790 1.430", "H 1.066 -2.376 -0.280", "H -0.654 1.012 2.449", "H -2.669 -0.187 1.952", "H -2.147 1.763 0.662", "H 1.386 -0.883 -2.218", "H -1.217 -0.685 -0.566"], "the products' complex": ["F -3.415 0.726 1.411", "Si -2.620 0.740 -0.026", "F -2.813 2.070 -0.968", "F -3.974 0.042 -0.760", "N 1.120 -0.055 0.189", "Si 1.587 -1.272 1.341", "Si 1.854 0.278 -1.353", "F -1.314 1.525 0.750", "O -1.679 -0.529 -0.511", "H 2.002 -2.475 0.581", "H 2.716 -0.852 2.214", "H 0.426 -1.586 2.210", "H 0.870 0.981 -2.212", "H 2.235 -1.020 -1.958", "H 3.071 1.128 -1.253", "H 0.664 0.761 0.614", "H -0.730 -0.459 -0.271"], "held point 1": ["F 0.794 0.767 2.254", "Si 0.453 -0.639 1.590", "F -0.303 -1.425 2.757", "F 1.837 -1.388 1.378", "N -0.494 -0.576 0.208", "Si -2.226 -0.215 0.335", "Si 0.088 -0.874 -1.438", "F 0.653 3.106 -0.353", "O 2.361 1.289 -0.405", "H -2.448 0.525 1.598", "H -3.020 -1.465 0.332", "H -2.595 0.610 -0.838", "H -0.924 -1.754 -2.076", "H 0.160 0.382 -2.213", "H 1.394 -1.558 -1.391", "H 1.655 2.033 -0.405", "H 2.615 1.181 -1.331"], "intermediate 4": ["F 1.808 0.165 -0.779", "Si 0.796 -0.811 0.181", "F -0.164 -1.890 1.108", "F 2.063 -1.117 1.184", "N -0.267 0.525 0.533", "Si -1.666 0.259 1.545", "Si 0.091 2.095 -0.144", "F 1.411 -1.581 -3.470", "O 0.613 -1.828 -1.160", "H -2.374 1.557 1.682", "H -1.316 -0.188 2.916", "H -2.632 -0.701 0.958", "H 1.389 2.644 0.319", "H -0.965 3.034 0.313", "H 0.067 2.106 -1.628", "H 1.099 -1.664 -2.533", "H 0.047 -2.603 -1.024"], "saddle 5": ["F -0.757 0.030 -2.049", "Si -0.921 -0.972 -0.709", "F -0.704 -2.068 0.537", "F -1.309 -2.221 -1.720", "N 0.463 0.068 0.100", "Si 0.704 -0.219 1.860", "Si 0.604 1.752 -0.517", "F 1.449 -1.640 -1.323", "O -2.348 -0.355 -0.121", "H 1.559 0.883 2.360", "H 1.411 -1.497 2.064", "H -0.591 -0.170 2.565", "H -0.732 2.376 -0.586", "H 1.293 1.750 -1.821", "H 1.427 2.500 0.460", "H 1.197 -0.567 -0.450", "H -2.745 0.351 -0.650"]}, "run_times": ["search by a learned potential (OrbMol-v2) plus a model of solvation, 2 runs (13 to 17 atoms): 105 to 870 s each on 16 vCPUs (AMD EPYC).", "convergence of saddles, with the descents to their ends, by B3LYP-D4 in C-PCM water, in PySCF, 7 runs (17 atoms): 161 to 1,307 s each on 8 vCPUs (AMD EPYC, Intel Xeon).", "relaxation of the lowest candidates by B3LYP-D4 in C-PCM water, in PySCF, 8 runs (17 atoms): 49 to 698 s each on 8 vCPUs (AMD EPYC, Intel Xeon).", "vibrations by B3LYP-D4 in C-PCM water, in PySCF, 13 runs (13 to 17 atoms): 154 to 389 s each on 16 vCPUs (AMD EPYC, Intel Xeon).", "def2-TZVPD single points in PySCF, in four functionals in SMD water, and in ωB97M-V also in C-PCM and a vacuum, 18 runs (2 to 17 atoms): 11 to 538 s each on 4 vCPUs (AMD EPYC, Intel Xeon).", "relaxation of the lowest candidates by B3LYP-D4 in C-PCM water, in PySCF, 5 runs (2 to 13 atoms): 12 to 225 s each on 4 vCPUs (AMD EPYC, Intel Xeon).", "search by a learned potential (OrbMol-v2) plus a model of solvation, 4 runs (2 to 10 atoms): 11 to 133 s each on 4 vCPUs (AMD EPYC, Intel Xeon).", "vibrations by B3LYP-D4 in C-PCM water, in PySCF, 4 runs (2 to 10 atoms): 7 to 86 s each on 4 vCPUs (AMD EPYC)."]}